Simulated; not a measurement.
{"formula": "ScOBr", "space_group": "Pmmn", "property": "one free layer's structure and bands, and the energy to peel it off the crystal", "method": {"name": "r²SCAN+rVV10, with HSE06 for the gap that is marked so", "program": "dft", "known_error": "In our tests its exfoliation energies lay within the wide scatter of measurements for three crystals and 35% under the one measurement for a fourth, the gaps of 11 monolayers were on average a fifth narrower than tunnelling spectra give on a substrate (which itself narrows them), and the ionisation energies of three dichalcogenides were within 0.15 eV of the usual values on a substrate, so that with the narrow gaps their affinities came out 0.4 to 0.6 eV too large, while wide-gap BN's ionisation energy was 1.5 eV too small. Those tests were all without HSE06."}, "notes": ["X lies along the layer's a, and Y along its b.", "The layer's values leave out spin–orbit coupling.", "The shortest contact between the crystal's layers is Br–Br.", "The layer was relaxed with about 14 Å of vacuum between its images, keeping its symmetry, and wasn't tested for distortions or unstable vibrations. Its cell is converged to about 0.3% by its stress, with any steps made between relaxations in fixed cells.", "The space group and the ground state are the bulk crystal's, as are the sizes of the errors in the later notes, though their warnings about the method hold for the layer too.", "The remaining notes are on the crystal's structure and ground state.", "The gap in r²SCAN+rVV10 is typically 20 to 30% too narrow, by our tests."], "caution": "Some of these results are doubtful; see the notes after them.", "values": {"exfoliation_energy_meV_per_Å2": 13.8, "exfoliation_energy_meV_per_atom": 32, "layer_band_gap_eV": 3.76, "layer_gap_is_direct": false, "layer_least_direct_gap_eV": 3.93, "layer_valence_top_at": "X", "layer_conduction_bottom_at": "Γ", "layer_band_gap_hse06_eV": 4.81, "layer_ionisation_energy_eV": 7.61, "layer_electron_affinity_eV": 3.86, "layer_magnetic_order": "none", "layer_thickness_between_outermost_nuclei_Å": 5.79, "layer_strain_when_freed_percent": 0.0, "layer_spacing_in_the_crystal_Å": 8.66, "shortest_contact_between_layers_Å": 3.9}, "structure": {"free_layer": {"layer_group_in_its_standard_setting": "pmmn", "cell": {"a": 3.547, "b": 3.936, "gamma": 90.0}, "columns": ["element", "x", "y", "height_Å"], "atoms": [["Sc", 0.25, 0.25, -0.923], ["Sc", 0.75, 0.75, 0.923], ["O", 0.25, 0.75, -0.276], ["O", 0.75, 0.25, 0.276], ["Br", 0.75, 0.25, -2.896], ["Br", 0.25, 0.75, 2.896]], "relaxed_in": "r²SCAN+rVV10"}, "bulk_crystal": {"origin_choice": 2, "cell": {"a": 3.547, "b": 3.936, "c": 8.656}, "sites": [["Sc", "2a", 0.25, 0.25, 0.1066], ["O", "2b", 0.25, 0.75, 0.0319], ["Br", "2b", 0.25, 0.75, 0.6654]], "relaxed_in": "r²SCAN+rVV10", "starting_structure": "a calculated one from the Alexandria database"}}, "ground_state": {"method": "r²SCAN+rVV10", "program": "dft", "energy_above_hull_meV_per_atom": 0, "magnetic_order": "none"}, "notes_on_the_results": {"notes": ["Where the edges lie is less sure than the gap, since other valleys may come close.", "In HSE06, by the DFT code, at the same positions and without spin–orbit coupling, the layer's gap is 4.81 eV, indirect by 0.18 eV. The crystal's gap in HSE06 is 4.81 eV.", "The remaining notes are on the crystal's structure and ground state.", "The crystal's relaxation began in space group P-1 with 12 atoms in the primitive cell, and ended within 0.03 Å of the higher symmetry of space group Pmmn.", "Learned potentials relaxed some other structures of this formula and put them higher, and DFT didn't calculate them, so one may still be lower."]}, "run_times": {"this_property": ["r²SCAN+rVV10 single point, 4 runs (6 atoms): from 8 s to 11 s (both of those: 168 k-points) on 4 vCPUs (Intel Xeon), summing to 37 s.", "r²SCAN+rVV10 relaxation in a fixed cell, 3 runs (6 atoms, 42 k-points, cell with vacuum): from 13 s (2 steps) to 14 s (4 steps) on 4 vCPUs (Intel Xeon), summing to 41 s.", "r²SCAN+rVV10 single point with band energies, 2 runs (6 atoms, 42 k-points, cell with vacuum): 14 s (bands at 17 k-points) and 15 s (bands at 66 k-points) on 4 vCPUs (Intel Xeon).", "HSE06 single point with band energies, 2 runs (6 atoms): 8 s (64 k-points, bands at 1 k-point) and 12 s (30 k-points, bands at 6 k-points, cell with vacuum) on 16 vCPUs (Intel Xeon).", "Together these used 12 vCPU-minutes."]}}